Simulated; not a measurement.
{"formula": "Ba3YBi2O9", "space_group": "P-3m1", "property": "Bader charges", "method": {"name": "r²SCAN, with Bader's analysis of the density", "program": "our DFT code", "known_error": "In our tests on over 100 crystals, our DFT code's and VASP's mean charges of an element differed by 0.01 e in the median, and by about 0.3 e at most, in perchlorates, where our DFT code's match a calculation with all the electrons."}, "notes": ["Sites are numbered by element in the order of the structure's list, and are given only where an element's atoms differ by 0.05 e or more.", "A Bader charge is not an oxidation state: in a salt it's usually smaller, and in an alloy it also counts how the atoms share the space.", "Our own script averages the atoms' charges, and gives any maximum of the density on a bond between two like atoms of a non-metal or metalloid to those atoms.", "Electrons between the atoms, as in an electride, count as an atom's unless the density has a maximum there.", "The values leave out spin–orbit coupling."], "caution": "The crystal's structure or ground state is in some doubt; see the notes after the results.", "structure": {"cell": {"a": 6.123, "c": 7.496}, "sites": [["Ba", "1a", 0, 0, 0], ["Ba", "2d", "1/3", "2/3", 0.3323], ["Y", "1b", 0, 0, 0.5], ["Bi", "2d", "1/3", "2/3", 0.8299], ["O", "3e", 0.5, 0, 0], ["O", "6i", 0.1701, 0.8299, 0.6709]], "relaxed_in": "r²SCAN", "starting_structure": "a calculated one from the Alexandria database"}, "values": {"mean_charges_e": {"Ba": 1.6, "Y": 2.21, "Bi": 2.4, "O": -1.31}, "charges_of_unlike_sites_e": {"O1": -1.26, "O2": -1.34}, "mean_basin_volumes_Å3": {"Ba": 24.2, "Y": 11.8, "Bi": 13.0, "O": 14.8}}, "ground_state": {"method": "r²SCAN", "program": "our DFT code", "energy_above_hull_meV_per_atom": 31, "magnetic_order": "none"}, "notes_on_the_results": {"notes": ["The remaining notes are on the crystal's structure and ground state.", "By the formula's charges, its Bi has a partly filled s shell, so in the real crystal those ions may split into two valences and open a gap. In our tests BaBiO₃, SrBiO₃ and BiO₂ were metals with one Bi site, but had gaps in lower forms with two."]}, "run_times": {"this_property": ["Our DFT code, r²SCAN single point with Bader charges (15 atoms, 448 k-points): 22 s on 16 vCPUs (AMD EPYC)."]}}